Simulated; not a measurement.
{"material": "amorphous Ti₂Y₂O₇ on monolayer MoS₂", "family": "amorphous insulators on monolayer channels", "design": {"channel": "MoS2", "host": "Y", "guest": "Ti", "share": 0.5, "nitrogen": 0}, "what": "one cell of amorphous Ti₂Y₂O₇", "formula": "Ti18Y18O63", "method": "Quenched from the melt with the learned potential PET-MAD, which also gave the vibrations, and relaxed with its cell in r²SCAN (our DFT code). The gap with vibrations is from one snapshot, so its difference from the gap at rest is noisy. A gap is at Γ. It passes over one filled level for every 20 anions, and up to as many empty ones that are spread over fewer than ten atoms. The optical permittivity is from r²SCAN in VASP.", "check_against_measurements": {"summary": "This method failed its check, against 20 barriers for holes by photoemission on MoS₂ and WS₂ of one or more layers. A change of insulator was 1.31 eV off (root mean square), where 0.5 was allowed and predicting no change gives 1.28. The values were 1.0 eV off, and the worst, one each of TiO₂ and ZnO, 2.5 eV. Three changes of channel on silica were 0.95 eV off, against 0.57. Six conduction edges by internal photoemission were from 0.4 eV too low to 1.4 eV too high. These figures are from before hydrogen was tethered to the anions in the melt. The channel's gap, which the barrier for electrons subtracts, is unchecked, as are the density, the permittivity and the bonds.", "properties": {}}, "caveats": ["By our own rule, a cell is partly crystallised if its cations' strongest Bragg peak is over half a perfect crystal's. Glassy ones have 0.15 to 0.4 of it, and some lie between.", "The hybrid's gaps of these glasses can miss those of real films by about 2 eV either way. Silica's is 9.9 eV against a measured 8.9 (Afanas'ev and Stesmans, 2000)."], "quench_ps": 13.8, "partly_crystallised": false, "density_g_cm3": 4.357, "optical_permittivity_zz": 4.173, "gap_ev": {"r2scan": 3.567, "hse06": 4.796, "dielectric_dependent_pbe0": 5.466, "dielectric_dependent_pbe0_with_vibrations": 5.253}, "cations": {"Ti": {"anions_around": 5.389, "median_bond_angstrom": 1.904}, "Y": {"anions_around": 7.111, "median_bond_angstrom": 2.317}}, "largest_force_left_ev_angstrom": 0.048, "structure_from_learned_potential": {"lattice_angstrom": [[11.065, 0.0, 0.0], [0.0, 11.065, 0.0], [0.0, 0.0, 11.065]], "sites_fractional": [["Ti", 0.9626, 0.1996, 0.6231], ["Ti", 0.7191, 0.6002, 0.6494], ["Ti", 0.7292, 0.7419, 0.918], ["Y", 0.901, 0.8822, 0.1778], ["Y", 0.7668, 0.6788, 0.3898], ["O", 0.5203, 0.5247, 0.9588], ["O", 0.3258, 0.3938, 0.9662], ["Ti", 0.4441, 0.3075, 0.0885], ["O", 0.0693, 0.7391, 0.3809], ["O", 0.3233, 0.0477, 0.6727], ["O", 0.0715, 0.0124, 0.2129], ["O", 0.5718, 0.6174, 0.3213], ["O", 0.3816, 0.961, 0.1475], ["Ti", 0.9226, 0.3516, 0.1001], ["O", 0.2898, 0.8054, 0.6705], ["O", 0.546, 0.5262, 0.6531], ["O", 0.8139, 0.6103, 0.9427], ["O", 0.8317, 0.452, 0.2113], ["Y", 0.1608, 0.9635, 0.7774], ["O", 0.2543, 0.1411, 0.0192], ["Y", 0.3094, 0.3646, 0.3302], ["O", 0.8571, 0.6826, 0.5912], ["Ti", 0.9027, 0.9995, 0.8734], ["O", 0.8061, 0.1347, 0.8817], ["Y", 0.0161, 0.6577, 0.9469], ["O", 0.1877, 0.5318, 0.3296], ["Y", 0.4713, 0.7201, 0.667], ["Y", 0.007, 0.5961, 0.2378], ["O", 0.3122, 0.7646, 0.3151], ["O", 0.6351, 0.3204, 0.7925], ["O", 0.3007, 0.9218, 0.9252], ["O", 0.4188, 0.2193, 0.2235], ["O", 0.4434, 0.2565, 0.6483], ["O", 0.794, 0.2133, 0.6553], ["O", 0.3945, 0.4632, 0.1698], ["Y", 0.7816, 0.084, 0.3621], ["Y", 0.118, 0.1185, 0.3952], ["O", 0.803, 0.4795, 0.7232], ["O", 0.3454, 0.5984, 0.7788], ["O", 0.6547, 0.7205, 0.7703], ["Y", 0.9824, 0.4956, 0.6159], ["O", 0.8392, 0.6974, 0.2112], ["O", 0.7474, 0.2803, 0.4018], ["O", 0.2518, 0.3427, 0.7398], ["Ti", 0.5438, 0.5274, 0.4708], ["Ti", 0.2066, 0.6627, 0.4208], ["Y", 0.4455, 0.4088, 0.7907], ["O", 0.4785, 0.1852, 0.9692], ["Ti", 0.2013, 0.6624, 0.7337], ["O", 0.6046, 0.099, 0.4449], ["O", 0.4865, 0.3824, 0.4345], ["Ti", 0.3867, 0.0373, 0.9985], ["O", 0.8037, 0.3507, 0.9848], ["O", 0.56, 0.9643, 0.0014], ["O", 0.7091, 0.4979, 0.4975], ["O", 0.1142, 0.1456, 0.6695], ["O", 0.4185, 0.7232, 0.0881], ["Y", 0.9567, 0.8683, 0.5369], ["Y", 0.4637, 0.0466, 0.3234], ["Y", 0.6179, 0.2624, 0.5591], ["O", 0.8367, 0.8816, 0.3792], ["O", 0.0284, 0.2452, 0.021], ["O", 0.2988, 0.0401, 0.4143], ["O", 0.981, 0.3189, 0.5071], ["O", 0.1014, 0.7746, 0.8128], ["Ti", 0.3039, 0.9407, 0.551], ["Y", 0.2401, 0.8121, 0.1092], ["Ti", 0.8738, 0.3672, 0.3642], ["O", 0.0496, 0.7614, 0.1138], ["O", 0.0856, 0.5409, 0.7966], ["O", 0.4503, 0.8693, 0.498], ["O", 0.9733, 0.3201, 0.7551], ["O", 0.9395, 0.2576, 0.2544], ["O", 0.1484, 0.6166, 0.5794], ["O", 0.3916, 0.6284, 0.4854], ["O", 0.2355, 0.266, 0.4848], ["O", 0.8444, 0.8592, 0.9532], ["O", 0.177, 0.2326, 0.2379], ["Ti", 0.3694, 0.5544, 0.0321], ["Ti", 0.4668, 0.7494, 0.3789], ["Ti", 0.7929, 0.3102, 0.8002], ["Y", 0.1324, 0.3672, 0.8906], ["O", 0.557, 0.8626, 0.2742], ["O", 0.9415, 0.0795, 0.4895], ["O", 0.2206, 0.6285, 0.0134], ["O", 0.0223, 0.4791, 0.0603], ["O", 0.9442, 0.965, 0.7215], ["O", 0.045, 0.0155, 0.9438], ["Ti", 0.1209, 0.141, 0.1142], ["Ti", 0.2825, 0.2213, 0.6355], ["O", 0.9285, 0.5267, 0.4101], ["Ti", 0.5308, 0.8403, 0.1108], ["O", 0.1389, 0.9296, 0.5428], ["Y", 0.6737, 0.1504, 0.0255], ["Y", 0.6804, 0.5129, 0.0812], ["O", 0.6165, 0.7085, 0.5267], ["O", 0.768, 0.0462, 0.1676], ["O", 0.6044, 0.3267, 0.1095], ["O", 0.646, 0.7295, 0.0574]]}, "structure_after_r2scan": {"lattice_angstrom": [[11.285, 0.141, -0.453], [0.141, 10.822, 0.39], [-0.453, 0.39, 10.863]], "sites_fractional": [["Ti", 0.9604, 0.1782, 0.6348], ["Ti", 0.7183, 0.5956, 0.6535], ["Ti", 0.7393, 0.7448, 0.9156], ["Y", 0.9229, 0.88, 0.2026], ["Y", 0.7596, 0.6827, 0.3908], ["O", 0.52, 0.4963, 0.969], ["O", 0.3162, 0.4058, 0.965], ["Ti", 0.4603, 0.3351, 0.0913], ["O", 0.0581, 0.7492, 0.3722], ["O", 0.3286, 0.0477, 0.6842], ["O", 0.0779, 0.0134, 0.2321], ["O", 0.5554, 0.6278, 0.3242], ["O", 0.3115, 0.014, 0.1457], ["Ti", 0.9458, 0.3327, 0.1085], ["O", 0.2929, 0.8048, 0.6829], ["O", 0.5497, 0.5183, 0.6624], ["O", 0.8262, 0.6083, 0.9439], ["O", 0.8475, 0.4471, 0.2039], ["Y", 0.1704, 0.9667, 0.7774], ["O", 0.2303, 0.1577, 0.9573], ["Y", 0.3068, 0.3737, 0.3155], ["O", 0.8548, 0.6746, 0.5987], ["Ti", 0.9291, 0.0044, 0.8954], ["O", 0.8168, 0.1251, 0.8985], ["Y", 0.0206, 0.6574, 0.933], ["O", 0.1819, 0.5423, 0.3272], ["Y", 0.47, 0.7126, 0.6707], ["Y", 0.9948, 0.5888, 0.2366], ["O", 0.2988, 0.7753, 0.3058], ["O", 0.6431, 0.2973, 0.8249], ["O", 0.3124, 0.9285, 0.925], ["O", 0.421, 0.2355, 0.2204], ["O", 0.4483, 0.2553, 0.6428], ["O", 0.7881, 0.214, 0.6571], ["O", 0.3895, 0.4829, 0.1587], ["Y", 0.7734, 0.0771, 0.3584], ["Y", 0.1037, 0.1404, 0.4055], ["O", 0.8093, 0.4669, 0.7339], ["O", 0.3557, 0.5904, 0.7943], ["O", 0.658, 0.7186, 0.7689], ["Y", 0.9815, 0.4881, 0.6196], ["O", 0.8326, 0.7066, 0.2143], ["O", 0.7415, 0.2799, 0.3934], ["O", 0.2581, 0.3323, 0.7394], ["Ti", 0.5389, 0.5271, 0.4763], ["Ti", 0.2009, 0.6721, 0.4161], ["Y", 0.4496, 0.386, 0.7974], ["O", 0.4659, 0.2125, 0.9672], ["Ti", 0.2025, 0.6601, 0.7393], ["O", 0.6005, 0.0911, 0.4346], ["O", 0.4843, 0.3851, 0.4271], ["Ti", 0.3672, 0.0643, 0.9928], ["O", 0.8192, 0.3416, 0.9911], ["O", 0.5377, 0.9793, 0.0256], ["O", 0.7025, 0.4949, 0.507], ["O", 0.1235, 0.1473, 0.6432], ["O", 0.4138, 0.7356, 0.0782], ["Y", 0.9712, 0.8571, 0.5502], ["Y", 0.4441, 0.0498, 0.3223], ["Y", 0.6133, 0.2483, 0.5453], ["O", 0.837, 0.8749, 0.3915], ["O", 0.0267, 0.2145, 0.03], ["O", 0.3016, 0.0799, 0.4337], ["O", 0.9722, 0.3121, 0.5153], ["O", 0.0792, 0.7802, 0.7664], ["Ti", 0.3042, 0.9512, 0.5558], ["Y", 0.2292, 0.823, 0.0954], ["Ti", 0.8696, 0.3628, 0.3692], ["O", 0.0513, 0.7441, 0.111], ["O", 0.0895, 0.5328, 0.7959], ["O", 0.4376, 0.8743, 0.4962], ["O", 0.9795, 0.2929, 0.7655], ["O", 0.9507, 0.2488, 0.2777], ["O", 0.1509, 0.6202, 0.5802], ["O", 0.3863, 0.6297, 0.4882], ["O", 0.2228, 0.3, 0.4774], ["O", 0.8568, 0.8578, 0.9364], ["O", 0.1842, 0.2334, 0.226], ["Ti", 0.3634, 0.5661, 0.9985], ["Ti", 0.4559, 0.7541, 0.3778], ["Ti", 0.7977, 0.2964, 0.8039], ["Y", 0.1388, 0.341, 0.8945], ["O", 0.5351, 0.871, 0.2685], ["O", 0.9328, 0.0709, 0.4957], ["O", 0.2209, 0.6621, 0.964], ["O", 0.0371, 0.4652, 0.0656], ["O", 0.9618, 0.0058, 0.7363], ["O", 0.0761, 0.9725, 0.9762], ["Ti", 0.1496, 0.1168, 0.1218], ["Ti", 0.2868, 0.227, 0.6253], ["O", 0.9145, 0.5277, 0.4145], ["Ti", 0.5396, 0.8263, 0.1064], ["O", 0.1429, 0.9363, 0.5311], ["Y", 0.668, 0.1526, 0.0162], ["Y", 0.701, 0.4906, 0.0603], ["O", 0.609, 0.709, 0.5279], ["O", 0.7806, 0.0376, 0.1648], ["O", 0.6226, 0.313, 0.1231], ["O", 0.6449, 0.7199, 0.0409]]}, "run_times": ["r²SCAN and HSE06 on the channel in our DFT code, 2 runs (3 to 12 atoms): 8 to 30 s each on 16 vCPUs (AMD EPYC, Intel Xeon).", "melt, quench and vibrations of the glass with PET-MAD, 6 runs (99 atoms): 2,020 to 2,360 s each on 4 vCPUs (AMD EPYC).", "r²SCAN relaxation of the glass in our DFT code, 6 runs (99 atoms): 101 to 805 s each on 16 vCPUs (AMD EPYC, Intel Xeon).", "levels of the glass in our DFT code, once with HSE06 and twice with dielectric-dependent PBE0, 6 runs (99 atoms): 215 to 1,195 s each on 16 vCPUs (AMD EPYC, Intel Xeon).", "melt and quench of the film with PET-MAD, 16 runs (122 atoms): 1,054 to 2,323 s each on 4 vCPUs (AMD EPYC, Intel Xeon).", "relaxation of the sheet on the film with PET-MAD and D3, 16 runs (158 atoms): 390 to 633 s each on 4 vCPUs (AMD EPYC, Intel Xeon).", "r²SCAN+rVV10 relaxation of the stack in our DFT code, 16 runs (158 atoms): 59 to 191 s each on 16 vCPUs (AMD EPYC, Intel Xeon)."]}